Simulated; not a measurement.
{"formula": "Ca4MgCu", "space_group": "F-43m", "property": "orbital make-up of the electronic states", "method": {"name": "r²SCAN, with Löwdin's projections of the states", "program": "our DFT code", "known_error": "In our tests on 61 crystals, our DFT code and VASP agreed within 0.05 eV on a centre and 1 point on a share nine times in ten, but another choice of orbitals often changes a share by 10 to 60% of itself, and typically moves a centre by 0.1 eV, or by 0.3 for an early metal's d and 0.7 for a metal's p."}, "notes": ["Our DFT code projects the states on free atoms' orbitals, made orthogonal by Löwdin's method, and our own script averages over energy, so counts and shares are approximate.", "A shell's centre is the mean energy of the middle 80% of its filled states, over all its element's atoms, and its marks are the means around their 10% and 90% points. Its count includes its share of the bonds, so a formally empty shell has one too.", "Energies are from the Fermi level, and states are counted down to −12 eV. A shell may have gaps between its marks, so its centre is a mean and needn't be a level. Weight in a distant band can pull a mark far out, and the centre too.", "Densities of states are of both spins, and are converged to about 5%, except beside narrow peaks and in dips. Those at the Fermi level are averaged over about 0.1 eV, so beside a steep edge they take in its tail.", "The empty d shell of Ca is projected on for the shares, and not for the counts.", "The d shell of Ca is wide enough to take in part of the neighbours' states, so its weight at the Fermi level can be too high."], "caution": "Some of these results are doubtful; see the notes after them.", "structure": {"cell": {"a": 14.568}, "sites": [["Ca", "16e", 0.0965, 0.0965, 0.0965], ["Ca", "24f", 0.3097, 0, 0], ["Ca", "24g", 0.5572, 0.25, 0.25], ["Mg", "16e", 0.3274, 0.3274, 0.3274], ["Cu", "16e", 0.8906, 0.8906, 0.8906]], "relaxed_in": "r²SCAN", "starting_structure": "a calculated one from the Alexandria database"}, "values": {"filled_shells": {"Cu 3d": {"electrons_per_atom": 9.9, "centre_eV": -2.92, "lower_mark_eV": -3.0, "upper_mark_eV": -2.8}}, "states_at_the_fermi_level_per_eV_per_atom": 0.94, "mean_states_per_eV_per_atom_in_ranges_from_the_fermi_level": {"−1.5 to 0 eV": 0.57, "−0.3 to 0 eV": 0.83, "0 to 0.3 eV": 1.01, "0 to 1.5 eV": 0.99}, "shares_at_the_fermi_level_percent": {"Ca 3d": 55, "Cu 3d": 1, "the rest": 44}, "states_at_the_fermi_level_per_eV_per_atom_of_its_element": {"Ca 3d": 0.78, "Cu 3d": 0.047}}, "ground_state": {"method": "r²SCAN", "program": "our DFT code", "energy_above_hull_meV_per_atom": 14, "magnetic_order": "none"}, "notes_on_the_results": {"notes": ["Within 1.5 eV of the Fermi level the density of states, per eV and atom and averaged over about 0.1 eV, is highest (1.23) at +1.30 eV. Within 1.5 eV of the Fermi level it is lowest (0.39) at −0.95 eV.", "The rest of the states lies in shells that aren't named, such as most elements' outer s, or in no orbital, as between the atoms. At the Fermi level it is so large that the named shells are a poor description. Most metals' empty p shells aren't projected on, so their neighbours' counts and shares take in part of that weight."]}, "run_times": {"this_property": ["Our DFT code, r²SCAN single point with density of states, 2 runs (24 atoms, 5×5×5 k-mesh, 8×8×8 k-mesh for the density of states): 67 s to 2.0 min each on 16 vCPUs (Intel Xeon).", "Of these, the runs added for the analysis of the shells (methods run: r²SCAN) used 18 vCPU-minutes.", "Of these, the runs added for the analysis of the Fermi level (methods run: r²SCAN) used 32 vCPU-minutes.", "A calculation may also rest on runs that weren't added for it."]}}